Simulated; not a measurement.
{"formula": "Y2.5Lu2.5Ge3", "space_group": "P6_3/mcm", "property": "random alloy", "of": {"alloy": "(Y1-xLux)5Ge3", "x": 0.5}, "method": {"name": "r²SCAN on a special quasirandom cell of 64 atoms, at 0 K and without the entropy of mixing", "program": "The DFT code, and icet 4.0 for the arrangement", "known_error": "We have no test on such alloys, and in our tests on eight alloys of two metals, the mixing energy missed the measured or fitted one by 17 meV per atom on average, and by 48 in Cu–Au."}, "notes": ["Neither end member was found to have moments, and the cell was calculated without spin.", "Y is spread evenly over 2 kinds of site, though real atoms may prefer one.", "The formation energy is relative to hcp Y (ferromagnetic in r²SCAN, unlike the real metal; the moments lower that metal by about 40 meV per Y atom), hcp Lu (ferromagnetic in r²SCAN, unlike the real metal; the moments lower that metal by about 25 meV per Lu atom) and diamond Ge."], "values": {"mixing_energy_meV_per_atom": 7.1, "interaction_parameter_eV_per_shared_site": 0.045, "formation_energy_eV_per_atom": -0.892, "density_g_per_cm3": 7.6, "volume_Å3_per_atom": 23.98, "volume_above_vegards_law_percent": 0.1}, "structure": {"cell": {"a": 8.371, "c": 6.322}, "sites": [[{"Y": 0.5, "Lu": 0.5}, "4d", "1/3", "2/3", 0], [{"Y": 0.5, "Lu": 0.5}, "6g", 0.242, 0, 0.25], ["Ge", "6g", 0.6066, 0, 0.25]], "relaxed_in": "r²SCAN", "starting_structure": "one between the relaxed Y5Ge3 and Lu5Ge3, both begun in the structure of Y5Ge3, which is a calculated one from the Materials Project"}, "ground_state": {"method": "r²SCAN", "program": "dft", "energy_above_hull_meV_per_atom": 7}, "notes_on_the_results": {"notes": ["The mixing energy takes the end members on the cell's own k-points, and would be 7.0 meV per atom with them on their usual meshes. In our tests on small cells of metals, the k-points left errors of up to 4 meV per atom in the mixing energy.", "The structure is the supercell's average, in Y5Ge3's symmetry, and the atoms lie up to 0.08 Å from its sites. A learned potential took the relaxation's first steps, and DFT finished it."]}, "run_times": {"this_property": ["r²SCAN single point, 11 runs: from 9 s (16 atoms, 150 k-points, light settings) to 6.8 min (32 atoms, 75 k-points, spin-polarised, light settings) on 4 vCPUs, summing to 13 min.", "r²SCAN relaxation (16 atoms, 150 k-points, 4 steps): 14 s on 4 vCPUs (AMD EPYC 9R45).", "r²SCAN single point with band energies (16 atoms, 150 k-points, bands at 68 k-points): 26 s on 4 vCPUs (Intel Xeon 6975P-C).", "The learned potential PET-MAD, first guess at the structure, which DFT may not use (16 atoms): 7 s on 4 vCPUs (AMD EPYC).", "r²SCAN single point, 10 runs (16 atoms): from 29 s (150 k-points, light settings) to 3.7 min (288 k-points) on 4 vCPUs, summing to 16 min.", "r²SCAN single point, 4 runs: from 24 s (16 atoms, 150 k-points, spin-polarised, light settings) to 10 min (64 atoms, 72 k-points) on 16 vCPUs (Intel Xeon), summing to 12 min.", "r²SCAN relaxation, 2 runs (5 steps): 23 s (16 atoms, 150 k-points) and 6.6 min (64 atoms, 36 k-points) on 16 vCPUs (Intel Xeon).", "r²SCAN single point with band energies (16 atoms, 175 k-points, bands at 78 k-points): 26 s on 16 vCPUs (Intel Xeon).", "The learned potential PET-MAD, relaxations of the shaken end members, with the choice of their supercell, 2 runs: 20 s (64 atoms) and 24 s (80 atoms) on 4 vCPUs (AMD EPYC).", "HSE06 single point with band energies (16 atoms, 80 k-points, bands at 8 k-points): 1.9 min on 16 vCPUs (Intel Xeon).", "HSE06 single point with band energies (16 atoms, 80 k-points, bands at 8 k-points): 90 s on 32 vCPUs (Intel Xeon).", "icet and the learned potential PET-MAD, search for a special quasirandom structure, and its relaxation to start DFT from (64 atoms): 24 s on 4 vCPUs (AMD EPYC).", "Together these used 8.5 vCPU-hours.", "Its runs, timed or not, include those on its pure end members."]}}